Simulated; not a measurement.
{"step": "CCHCH2CCCHCHC* → CHCHCCCH2CHC* + C*", "face": "Ir(111)", "about": "Part of a network of reactions for the thermal atomic layer deposition of Ir on itself. The slab was cut from the crystal at rev-vdW-DF2's lattice (a = 3.859 Å), and is 11.1 Å thick, with its lowest 67% of atoms held. In rev-vdW-DF2's tests of this slab with Cl, CO and an adatom, a finer k-mesh than the energies' moved an energy of adsorption by up to 0.02 eV (1.0%), a wider cell (where the site was the same) by 0.05 eV (2.3%), and more held layers by 0.06 eV (2.9%), where the percentages are of those energies' mean size.", "method": "Plane-wave PAW DFT in our DFT code. rev-vdW-DF2 made the structures and vibrations, from starts that learned potentials proposed, and r²SCAN+rVV10, optB88-vdW and RPBE are single points on those structures. optB88-vdW is close kin to rev-vdW-DF2, so their agreement shows little, and RPBE has no dispersion, so it binds large fragments too weakly. A star marks what is adsorbed. Each fragment is alone in its cell on a clean face, where a film that grows is crowded and rough. Energies are electronic, with no zero-point energy unless they say so. The slab is Ir96, with its lowest 64 atoms held, in a cell of 1.03 nm² by 27.5 Å, with a dipole correction. Its k-mesh is 2×2 shifted for structures and 3×3 shifted for energies, which are extrapolated from a Gaussian smearing of 0.2 eV. Each energy had a search for lower electronic states. rev-vdW-DF2's also tested for a magnet, and the other methods have spin only where it found one. Wavenumbers are with the slab held still, so by the reduced mass the stretch of a bond to one of its atoms is too low, by up to about half where that atom is much the lighter. Reactants and products are each at their lowest found, and apart, from runs that aren't among those timed here. Atoms count as bonded within 1.22 times the sum of their covalent radii plus 0.1 Å, and hollows of different stacking aren't told apart.", "search": "The learned potential PET-MAD began 18 scans and 40 guesses with the bonds half made, and refined the lowest, which it also tried at 24 other places. Another learned potential climbed from 32 copies of the lowest tops. DFT tried 2 of the lowest paths, and a lower one may exist. Moves between sites and conformers are taken to be faster than the step. One calculator jumped between all these structures, which is the likely cause of any warning on its trajectory's energy.", "known_errors": ["Against 15 barriers of small molecules on Ru, Rh, Ir and NiAl, derived from measurements (three are those of functionals that match molecular beams, one of them RPBE), the mean absolute error was 0.41 eV (46% of the mean size) in rev-vdW-DF2, 0.50 (55%) in r²SCAN+rVV10, 0.35 (39%) in optB88-vdW and 0.16 (18%) in RPBE. On average rev-vdW-DF2 put the 7 from the gas 0.56 eV (77%) too low, the 5 splittings on the surface 0.29 eV (31%) too low and the 3 recombinations 0.28 eV (22%) too high. In rev-vdW-DF2, 29 differences between them of over 0.2 eV (0.87 on average) were 58% off, and 86% had the right sign. So rev-vdW-DF2 missed our pass mark (0.2 eV and 25%, with differences under 50% off and 85% right in sign). RPBE met it. Trends between faces are barely tested. No measured case had a halogen, a precursor or a large ligand, or was on Mo or a silicide.", "A random 162 steps were searched again on PET-MAD alone, about three times as hard and from another seed. In rev-vdW-DF2 its top was over 0.1 eV lower (about 14% of a typical barrier) in 24, and that much higher in 11. Only 10 of the lower ones were converged saddles that lead to the products, and those were at most 0.5 eV lower.", "As a test of the program alone, VASP made r²SCAN+rVV10 single points on the same structures for 1099 steps of smaller fragments without spin. Its barriers differed from our DFT code's by a mean 0.004 eV (0.6% of their mean size), and by at most 0.03."], "outcome": "The top is a saddle that was converged on DFT's forces, with a negative curvature along its mode. DFT relaxations from its two sides gave the structures before and after it. Those could stop at 0.05 eV/Å, so either may be a shelf and no true minimum.", "top_above_the_reactants_eV": {"rev-vdW-DF2": 1.76, "r²SCAN+rVV10": 1.78, "optB88-vdW": 1.75, "RPBE": 1.8, "range": "0.05 eV, 3% of their mean size (0.03 eV without RPBE)"}, "reaction_energy_eV": {"rev-vdW-DF2": 0.31, "r²SCAN+rVV10": 0.1, "optB88-vdW": 0.44, "RPBE": 0.49, "range": "0.39 eV, 116% of their mean size (0.34 eV without RPBE)", "signs": "agree"}, "rates": {"about": "By transition-state theory, at kT/h over the highest in free energy of the top and the two sides, with no tunnelling, diffusion or count of equivalent paths. Where two fragments meet, a constant is per site, and is to be multiplied by both coverages. The adsorbate's atoms vibrate harmonically on a rigid slab, with imaginary modes and those under 50 cm⁻¹ raised to that, which understates the entropy of what is loosely bound.", "°C": [200, 300, 400], "forward": {"rev-vdW-DF2_zero_point_change_to_the_top_eV": -0.09, "rev-vdW-DF2_prefactor_over_the_top_at_300_°C_per_s": "5.2e+12", "log10_rate_constant_per_s": {"rev-vdW-DF2": [-5.1, -1.9, 0.3], "r²SCAN+rVV10": [-5.3, -2.1, 0.1], "optB88-vdW": [-5.1, -1.9, 0.3], "RPBE": [-5.6, -2.4, -0.1], "range": [0.5, 0.5, 0.4], "range_without_RPBE": [0.2, 0.2, 0.2]}}, "backward": {"rev-vdW-DF2_zero_point_change_to_the_top_eV": -0.03, "rev-vdW-DF2_prefactor_over_the_top_at_300_°C_per_s": "9.9e+12", "log10_rate_constant_per_s": {"rev-vdW-DF2": [-2.2, 0.5, 2.4], "r²SCAN+rVV10": [-4.5, -1.4, 0.7], "optB88-vdW": [-0.7, 1.7, 3.4], "RPBE": [-0.7, 1.7, 3.4], "range": [3.8, 3.1, 2.7], "range_without_RPBE": [3.8, 3.1, 2.7]}}}, "in_rev-vdW-DF2": {"apart": {"CCHCH2CCCHCHC*": "C to 3 Ir (×2); C to 1 Ir (×2); C to 2 Ir", "C*": "C to 3 Ir", "CHCHCCCH2CHC*": "C to 3 Ir; C to 1 Ir (×2); C to 2 Ir (×3)"}, "along_the_path": {"before": {"eV_against_the_top_on_the_structures_mesh": -1.39, "parting_C1–C2_Å": 1.46, "bonded": "C to 3 Ir (×2); C to 2 Ir (×2); C to 1 Ir"}, "top": {"eV_against_the_top_on_the_structures_mesh": 0.0, "parting_C1–C2_Å": 2.13, "bonded": "C to 3 Ir (×2); C to 1 Ir (×3); C to 2 Ir"}, "after": {"eV_against_the_top_on_the_structures_mesh": -1.27, "parting_C1–C2_Å": 4.88, "bonded": "C to 3 Ir (×2); C to 2 Ir (×3); C to 1 Ir (×2)"}}, "at_the_top": {"bonds_to_the_slab_Å": {"C1–Ir(s)": [1.92, 1.94, 2.05], "C2–Ir(s)": [2.09], "C6–Ir(s)": [1.98], "C7–Ir(s)": [2.11, 2.2], "C11–Ir(s)": [2.29], "C13–Ir(s)": [1.95, 2.02, 2.12]}, "own_bonds_Å": {"C2–C4": 1.4, "C4–C6": 1.42, "C6–C7": 1.43, "C7–C8": 1.52, "C8–C11": 1.51, "C11–C13": 1.41}, "bader_charge_e": -1.02, "bader_charges_e": {"C1": -0.44, "C2": -0.11, "C4": 0.03, "C6": -0.16, "C7": -0.19, "C8": 0.07, "C11": -0.04, "C13": -0.38}, "work_function_eV": {"clean": 5.75, "with_it": 4.66}, "d_band_centre_of_the_bonded_atoms_when_clean_eV": -2.13, "largest_move_of_a_slab_atom_Å": 0.29, "wavenumbers_cm-1": "213i 181 212 246 296 325 378 395 399 420 466 510 512 516 568 601 656 732 749 824 866 883 916 958 1054 1123 1130 1167 1220 1239 1322 1360 1391 1398 2884 2960 3002 3049 3051", "structure_Å": "C1 0.00 0.00 1.18; C2 1.17 -1.43 2.25; H3 1.68 -0.80 2.99; C4 0.35 -2.45 2.72; H5 0.19 -2.55 3.80; C6 -0.32 -3.33 1.83; C7 -1.39 -4.27 1.77; C8 -2.30 -4.80 2.86; H9 -1.94 -5.77 3.23; H10 -2.31 -4.10 3.73; C11 -3.71 -4.89 2.31; H12 -4.50 -5.33 2.93; C13 -4.01 -3.89 1.36; Ir(s) -1.28 -0.83 0.02; Ir(s) 1.59 -0.92 0.27; Ir(s) 0.19 1.59 0.10; Ir(s) 0.23 -3.23 -0.08; Ir(s) -2.50 -3.16 0.23; Ir(s) -1.12 -5.56 0.13; Ir(s) -3.89 -5.63 0.15; Ir(s) -5.31 -3.15 0.10"}}, "run_times": ["a search for a fragment's poses with the learned potential PET-MAD (109 atoms): 1,219 s on 16 vCPUs (AMD EPYC).", "a search for a step's saddles with the learned potential PET-MAD (109 atoms): 1,049 s on 16 vCPUs (AMD EPYC).", "rev-vdW-DF2 search for a saddle and its ends in our DFT code, with the learned potential PET-MAD choosing the steps (109 atoms): 1,564 s on 16 vCPUs (AMD EPYC).", "rev-vdW-DF2 relaxation of a slab in our DFT code (96 atoms): 58 s on 16 vCPUs (AMD EPYC).", "rev-vdW-DF2 single point on a slab in our DFT code, with a search for lower electronic states, 3 runs (96 to 109 atoms): 30 to 638 s each on 16 vCPUs (AMD EPYC).", "r²SCAN+rVV10 single point on a slab in our DFT code, with a search for lower electronic states, 2 runs (96 to 109 atoms): 206 to 328 s each on 16 vCPUs (AMD EPYC).", "optB88-vdW single point on a slab in our DFT code, with a search for lower electronic states, 2 runs (96 to 109 atoms): 52 to 112 s each on 16 vCPUs (AMD EPYC).", "RPBE single point on a slab in our DFT code, with a search for lower electronic states, 2 runs (96 to 109 atoms): 39 to 91 s each on 16 vCPUs (AMD EPYC).", "searches for saddles and their ends with a learned potential, and not DFT (109 atoms): 20 s on one shared H100.", "rev-vdW-DF2 force constants of an adsorbate by finite differences in our DFT code, 3 runs (109 atoms): 905 to 1,066 s each on 16 vCPUs (AMD EPYC)."]}